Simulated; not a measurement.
{"property": "capture of carriers at a defect's level", "host": "α-quartz SiO₂", "formula": "SiO2", "space_group": "P3_221", "defect": "Mg on a site of Si", "symbol": "Mg_Si", "level": "(0/-1)", "series": ["Capture at the levels of Mg_Si in α-quartz SiO₂", "Capture at the (0/-1) level of Mg_Si in α-quartz SiO₂, alone and with a neighbouring defect", "Capture at the (0/-1) level of defects on a site of Si in α-quartz SiO₂", "Capture at the (0/-1) level of Mg on a cation's site, in several hosts"], "method": "Every value is calculated by DFT, and not measured, in our plane-wave PAW DFT code. Each is under its method's name: the screened hybrid HSE06; DD-r²SCAN, which is r²SCAN with a share of 1/ε∞ = 0.417 of unscreened exact exchange; the middle-range hybrid HISS; or plain r²SCAN, whose gap is too narrow. The cell has 144 sites, on r²SCAN's lattice, with one mean-value k-point and smooth cutoffs centred on 510 eV (HSE06 and HISS) and 540 eV (DD-r²SCAN and r²SCAN). Each charge's start came from a search of many sites, shapes and spins in r²SCAN and HSE06, on an earlier build. HSE06 relaxed those starts. To find two states that a downhill path joins, one charge's structure is then given the other charge and relaxed. Each method relaxed both states at those spins, and followed each along the line through the minima, with closed shells kept unpolarised. Lower electronic states were searched for at both minima's structures, and not at the other points. The points take a looser SCF tolerance than the default, which moved a test's energy by under 0.2 meV. Where the carrier leaves its orbital on the defect, the difference of the two curves is extended as a straight line. Levels have Kumagai and Oba's correction (Phys. Rev. B 89, 195205), and count from that method's own band edges. The ions beyond the cell are added, as a second vibration that a point charge displaces, to the relaxation energies, Huang–Rhys factors, light, barriers and cross-sections. Cross-sections follow Alkauskas, Yan and Van de Walle (Phys. Rev. B 90, 075202), on each method's anharmonic curves. All take HSE06's electron–phonon coupling with the bands within 26 meV of the edge, uncorrected for the cell's charge, and a point charge's Sommerfeld factor at HSE06's harmonic mean mass. That analysis is by our own code. There is no spin–orbit coupling, dispersion term, vibrational entropy or narrowing of the gap by vibrations.", "lab_check": {"result": "This kind missed most of the marks that were set before it was compared with measurements. Only its levels passed. The figures are HSE06's, mostly for Si, Ge and GaN, and no gate oxide or silicon nitride was checked.", "levels": "Passed in HSE06 and DD-r²SCAN, and missed in the other two. 55 of 57 were found, and missed by 0.13 eV on average (10% of the gap), and by up to 0.67. DD-r²SCAN's missed by 0.13, HISS's by 0.18 and r²SCAN's by 0.28. Differences within a host missed by 0.14 eV, which is 90% of their mean size, though those over 0.2 eV had the right sign in 93% of pairs. The only three in oxides (Ga₂O₃ and ZnO) were all about 0.4 eV too shallow (34 to 71% of their depth). HSE06's gaps of GaN and AlN are 8% too narrow, and the other hybrids' 5 to 16% too wide. Oxides' gaps may be further off.", "relaxation_energies": "Missed. 20 were too large by 0.17 eV on average (53% of the measured mean), as an offset and not a factor, and the other hybrids' were larger still. In GaN about 0.07 eV of that comes from how the measured ones are defined. Changes within a host were good to 28%, and those over 0.1 eV had the right sign in 96% of pairs. Ten phonon energies were 37% too low, largely as they leave out the ions beyond the cell.", "light": "Missed. All 16 energies were too low, by 0.45 eV on average (17%; DD-r²SCAN's missed by 12% and HISS's by 11%) and by up to 1.3 in ZnO, though changes over 0.2 eV within a host all had the right sign. Ten widths in GaN were within 11% on average, but their order was unreliable.", "cross_sections": "Missed badly. 30 of 44 got a value. The 16 that release under three times their relaxation energy were off by a median factor of 10, and by up to 10⁵. The other 14 were off by a median factor of about 6,000, and by up to 10¹⁰ or more, nearly all too low, as were all 7 at attractive centres.", "barriers": "Missed. The cross-sections' own had a value for only 11, which missed by 0.02 eV on average, or as much as their size. Of the 16 classical barriers on the curves, 8 were under 0.1 eV, and the rest were 0.12 to 2.3 eV. So a high barrier or a small cross-section here doesn't show that the real capture is slow."}, "known_error": "A random sample, of 69 levels of 25 defects, was repeated in HSE06 in a cell about twice as large, at one k-point. In gaps over 2 eV the levels moved by 0.3% of the gap on average, the relaxation energies by 1.5% of their mean and the barriers by 5% of theirs. In narrower gaps those were 1.3%, 7% and 27%, the last mostly in a few cases. Cross-sections typically moved under twofold, but at worst by over 10⁵ (in Ge). By the later, fuller set of those repeats, about one in nine distances between the minima, and one in seven Huang–Rhys factors, moved by 10% or more. Searching 26 crossings in all coordinates changed their barriers by about 20% of their mean, and lowered 5 by over 0.1 eV. In a small cell, VASP's HSE06 repeated 172 sums of the two relaxation energies to 0.3% of their mean in the wider gaps, and to 0.5% in the narrower. In one more it ended in another electronic state, and was 55% higher. A barrier that rests on an extended curve is rough. Searching 61 defects again, with three times the random moves, found a lower state at 7 of their 183 stable charges (4%).", "definitions": "Q is the mass-weighted distance along the straight line from the higher charge's minimum (x = 0) to the lower's (x = 1). A charge's relaxation energy is its energy at the other's structure above its own minimum. Its phonon energy is from the cell's curvature along Q about that minimum, and its Huang–Rhys factor counts the phonons in its relaxation. A barrier on the curves is the least classical energy at which the two states meet, with the carrier at its band's edge. Tunnelling or a crossing off the line can make a real activation energy far lower, and a repulsive centre's field adds to it. Marcus's is (released − λ)²/4λ, for the mean relaxation energy λ, where the two are within twofold. A capture is inverted if it releases more than the final charge's relaxation energy. Light's energies are vertical ones, between the level and that band's edge. They're given where they lie in the gap and both charges keep the carrier on the defect, and don't show that it glows. A width is at half height, for a Gaussian. It takes one vibration along the line for all those in the cell, and so is narrower than they would give wherever soft and stiff ones both take part. A cross-section is for direct capture by many phonons alone, into one final structure, and is the coefficient over √(3kT/m), with the density-of-states mass. It leaves out capture through excited or hydrogen-like states, other vibrations, Auger capture and light, so a real one can be far larger. The carrier is taken to be in its band, though many oxides trap holes by themselves. A host's atom between the sites, with an empty site beside it, has sometimes just swung aside by about 1 Å, with its bonds whole. A small v is a vacancy.", "notes_with_values_in_HSE06_unless_they_name_another_method": ["Some of these results are doubtful; see the notes after them."], "band_gap_eV": {"HSE06": 7.82, "DD-r²SCAN": 10.58, "HISS": 8.97, "r²SCAN": 6.61}, "level_above_valence_band_eV": {"HSE06": 2.15, "DD-r²SCAN": 3.42, "HISS": 2.77, "r²SCAN": 0.81}, "distance_between_the_minima_u½Å": {"HSE06": 13.57, "DD-r²SCAN": 13.73, "HISS": 13.65, "r²SCAN": 13.54}, "longest_move_of_an_atom_Å": {"HSE06": 1.48, "DD-r²SCAN": 1.39, "HISS": 1.43, "r²SCAN": 1.49}, "part_of_each_relaxation_energy_from_ions_beyond_the_cell_eV": 0.33, "states": [{"charge": 0, "net_spin_μB": 0, "structure_in_HSE06": "One O lies between the sites, with 2 Si at 1.62 to 1.65 Å. One O lies between the sites, with 1 O at 1.44 Å, 1 Si at 1.71 Å and 1 Mg at 2.11 Å. One Mg lies between the sites, with 4 O at 1.84 to 2.27 Å. A 2-fold site of O is empty, 1.04 Å from the O, 3.47 Å from the O and 3.89 Å from the Mg. A 4-fold site of Si is empty, 3.14 Å from the O, 1.38 Å from the O and 1.23 Å from the Mg. A 2-fold site of O is empty, 1.67 Å from the O, 1.13 Å from the O and 1.64 Å from the Mg.", "relaxation_energy_eV": {"HSE06": 2.18, "DD-r²SCAN": 3.51, "HISS": 3.3, "r²SCAN": 0.63}, "phonon_energy_meV": {"HSE06": 46, "DD-r²SCAN": 48, "HISS": 50, "r²SCAN": 41}, "Huang_Rhys_factor": {"HSE06": 42.0, "DD-r²SCAN": 69.0, "HISS": 62.0, "r²SCAN": 9.9}}, {"charge": -1, "net_spin_μB": 1, "structure_in_HSE06": "One Mg lies 0.35 Å from a 4-fold site of Si, with 4 O at 1.84 to 2.02 Å.", "relaxation_energy_eV": {"HSE06": 5.64, "DD-r²SCAN": 6.43, "HISS": 6.22, "r²SCAN": 5.57}, "phonon_energy_meV": {"HSE06": 30, "DD-r²SCAN": 28, "HISS": 28, "r²SCAN": 33}, "Huang_Rhys_factor": {"HSE06": 180.0, "DD-r²SCAN": 220.0, "HISS": 210.0, "r²SCAN": 160.0}}], "electron_capture": {"reaction": "Mg_Si(0) + e⁻ → Mg_Si(-1)", "centre": "neutral", "energy_released_eV": {"HSE06": 5.68, "DD-r²SCAN": 7.16, "HISS": 6.2, "r²SCAN": 5.8}, "barrier_rests_on_an_extended_curve_in": "DD-r²SCAN", "barrier_on_the_curves_eV": {"HSE06": 0.0, "DD-r²SCAN": 0.05, "HISS": 0.0, "r²SCAN": 0.01}, "Marcus's_barrier_eV": {"DD-r²SCAN": 0.24, "HISS": 0.11}, "emitted_light_eV": {"DD-r²SCAN": 0.74, "r²SCAN": 0.23}, "absorbed_light_that_frees_the_carrier_eV": {"r²SCAN": 6.43}, "no_cross_section": "No usable electron–phonon coupling was obtained."}, "hole_capture": {"reaction": "Mg_Si(-1) + h⁺ → Mg_Si(0)", "centre": "attractive", "energy_released_eV": {"HSE06": 2.15, "DD-r²SCAN": 3.42, "HISS": 2.77, "r²SCAN": 0.81}, "barrier_on_the_curves_eV": {"HSE06": 0.0, "DD-r²SCAN": 0.01, "r²SCAN": 0.02}, "Marcus's_barrier_eV": {"DD-r²SCAN": 0.12, "HISS": 0.21}, "emitted_light_eV": {"r²SCAN": 0.18}, "absorbed_light_that_frees_the_carrier_eV": {"HSE06": 7.78, "DD-r²SCAN": 9.85, "r²SCAN": 6.38}, "doubts_on_the_cross_section": "A value over 1.0e-14 cm² passes what s-wave scattering allows at 300 K, so it only shows that the capture is very fast.", "direct_multiphonon_cross_section_at_300_K_cm²": {"HSE06": 1.1e-13, "DD-r²SCAN": 3.6e-11, "HISS": 2e-16, "r²SCAN": 5.9e-12}, "its_range_among_the_hybrids_in_decades": 5.3, "in_HSE06": {"coupling_eV_per_u½Å": 0.011, "coupling_taken_at": "Mg_Si(0)", "Sommerfeld_factor_at_300_K": 63.0, "coefficient_at_300_K_cm³_per_s": 6.5e-07, "cross_section_cm²": {"150 K": 1.6e-13, "450 K": 1.1e-13}, "its_activation_energy_near_300_K_eV": -0.01}}, "agreement_between_methods": {"the_level_lies": {"in the gap's lower half": "HSE06, DD-r²SCAN, HISS and r²SCAN"}, "the_lower_barrier_on_the_curves_is": {"neither, within 0.05 eV or both too high": "HSE06, DD-r²SCAN and r²SCAN", "the electron's": "HISS"}, "the_electron's_capture_is": {"inverted": "HSE06, DD-r²SCAN and r²SCAN", "not inverted": "HISS"}, "the_hole's_capture_is": {"not inverted": "HSE06, DD-r²SCAN and HISS", "inverted": "r²SCAN"}, "range_of_λ_among_the_hybrids_as_percent_of_its_mean": 23}, "atoms_in_HSE06": {"orbital_that_takes_the_carrier": "By Löwdin's projections at x = 0.5 and one k-point, which can make like atoms differ, it has 45% on O3 (mostly p), 22% on O1 (mostly p), 10% on O4 (mostly p) and 6% on O5 (mostly p), and 2% on the half of the atoms that is furthest from the defect.", "bonds_and_near_distances_that_change_most_Å_from_0_to_-1": ["O3–O1 1.443 → 3.082", "O7–Mg1 2.269 → 3.372", "O3–Mg1 2.877 → 2.019", "O1–Mg1 2.112 → 1.842", "Si2–O1 1.707 → 1.552", "Si4–O7 1.678 → 1.614"], "columns": "atom | place at x = 0, in Å from the defect's middle | move to x = 1, in Å | moments at x = 0 and 1, in μB | Bader charges likewise", "nearest_atoms": ["O1 | -1.10 0.15 0.78 | 1.32 0.27 -0.59 | 0.00 0.02 | -0.90 -1.65", "Mg1 | -0.87 0.52 -1.29 | -0.56 -0.29 0.70 | 0.00 0.01 | 1.76 1.75", "O2 | 1.45 -0.27 0.16 | 1.07 -0.32 0.66 | 0.00 0.00 | -1.68 -1.68", "Si1 | 2.98 -0.14 -0.44 | 0.38 0.06 0.00 | 0.00 0.00 | 3.35 3.34", "O3 | -2.20 -0.78 0.91 | -0.40 0.14 -0.10 | 0.00 0.72 | -0.79 -1.02", "Si2 | 0.42 -0.29 1.42 | 0.58 0.03 -0.08 | 0.00 0.00 | 3.33 3.33", "O4 | -1.39 -1.13 -1.91 | -0.31 -0.10 0.16 | 0.00 0.14 | -1.65 -1.55", "O5 | -2.23 1.75 -1.15 | -0.08 0.03 0.07 | 0.00 0.00 | -1.66 -1.66", "O6 | 4.09 0.03 0.70 | 0.77 0.15 -0.60 | 0.00 0.00 | -1.68 -1.68", "O7 | 0.81 0.70 -2.80 | 0.13 0.07 -0.13 | 0.00 0.00 | -1.70 -1.68", "Si3 | -3.79 -0.29 1.29 | -0.34 -0.07 0.06 | 0.00 0.03 | 3.33 3.33", "Si4 | 0.85 -0.39 -4.07 | -0.04 0.03 0.00 | 0.00 0.00 | 3.34 3.35"]}, "curves_in_HSE06": {"columns": "x | Q in u½Å | the cell's energy in eV above its own minimum, of Mg_Si(0) | of Mg_Si(-1). Brackets mark a point that the curve leaves out, as one charge's electrons are changing their state there or before it, and a dash one that wasn't obtained.", "points": ["-0.20 | -2.76 | 2.634 | –", "-0.16 | -2.13 | 1.433 | –", "-0.11 | -1.48 | 0.626 | –", "-0.07 | -0.90 | 0.214 | (6.265)", "0.00 | 0.00 | 0.000 | 5.304", "0.10 | 1.36 | 0.352 | 3.550", "0.20 | 2.71 | 1.167 | 2.527", "0.30 | 4.07 | 2.149 | 2.135", "0.40 | 5.43 | 2.965 | 2.086", "0.50 | 6.78 | 3.417 | 2.074", "0.60 | 8.14 | 3.453 | 1.850", "0.70 | 9.50 | 3.104 | 1.346", "0.80 | 10.85 | 2.551 | 0.714", "0.90 | 12.21 | 2.059 | 0.199", "1.00 | 13.57 | 1.846 | 0.000", "1.09 | 14.73 | 1.977 | 0.160", "1.17 | 15.81 | 2.384 | 0.606", "1.25 | 16.95 | 3.135 | 1.407", "1.34 | 18.14 | 4.269 | 2.615"]}, "host_crystal": {"primitive_cell_Å": ["4.9192 0.0000 0.0000", "-2.4596 4.2602 0.0000", "0.0000 0.0000 5.4160"], "supercell_matrix": [[-2, 1, 0], [-2, -3, 0], [2, 1, 2]], "nearest_image_Å": 13, "means_over_directions_in_r²SCAN": {"optical_permittivity": 2.4, "static_permittivity": 4.5, "mean_longitudinal_optical_phonon_meV": 124}, "masses_of_one_band_and_valley_in_HSE06": {"electron": {"density_of_states": 0.49, "harmonic_mean": 0.49}, "hole": {"density_of_states": 4.2, "harmonic_mean": 3.0}}}, "notes_on_the_results": {"notes_with_values_in_HSE06_unless_they_name_another_method": ["In Mg_Si(0), Mg has left its site.", "In r²SCAN the search's lowest Mg_Si(0) had a net spin of 2 μB, but that method's values here are at HSE06's spin.", "At the other charge's structure Mg_Si(0) has a lower electronic state than the one whose values are given: by 1.04 eV in HSE06 (net spin 2 μB), 2.35 eV in DD-r²SCAN (net spin 2 μB), 1.73 eV in HISS (net spin 2 μB) and 0.40 eV in r²SCAN (net spin 2 μB).", "In HSE06, DD-r²SCAN, HISS and r²SCAN a curve has a hump between the minima, so the straight line is a poor path, and its barriers, phonon energies and cross-sections may be far off.", "A level that involves a strongly relaxed state can depend on the cell. "]}, "run_times": ["HSE06 relaxation and search for lower electronic states in our DFT code, 3 runs (144 atoms): 16 to 36 s each on one H100.", "HSE06 in our DFT code: both charges' relaxations, the points of both curves, and the searches for lower electronic states (144 atoms): 199 s on one H100.", "HSE06 relaxation of the perfect supercell, and band edges in the primitive cell, in our DFT code (144 atoms): 15 s on one H200.", "HSE06 electron–phonon couplings with the band edges in our DFT code (144 atoms): 53 s on one H100.", "DD-r²SCAN in our DFT code: both charges' relaxations, the points of both curves, and the searches for lower electronic states (144 atoms): 351 s on one H100.", "DD-r²SCAN relaxation of the perfect supercell, and band edges in the primitive cell, in our DFT code (144 atoms): 14 s on one H200.", "HISS in our DFT code: both charges' relaxations, the points of both curves, and the searches for lower electronic states (144 atoms): 290 s on one H100.", "HISS relaxation of the perfect supercell, and band edges in the primitive cell, in our DFT code (144 atoms): 24 s on one H200.", "r²SCAN in our DFT code: both charges' relaxations, the points of both curves, and the searches for lower electronic states (144 atoms): 607 s on 32 vCPUs (Intel Xeon).", "r²SCAN relaxation of the perfect supercell, and band edges in the primitive cell, in our DFT code (144 atoms): 10 s on 32 vCPUs (AMD EPYC)."]}